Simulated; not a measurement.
{"material": "amorphous Sn₄₀Zn₃₆In₂₄ oxide", "nominal_atomic_percent": {"In": 9.52, "O": 60.32, "Sn": 15.87, "Zn": 14.29}, "how_its_cells_were_made": "The learned potential PET-MAD-S 1.6 cooled 6 melts of about 101 atoms (starting temperature 3500 to 4000 K) at 77 to 87 K/ps, with its pressure corrected to DFT's, to 45% of their starting temperature, and then to 300 K in a few ps. VASP, in r²SCAN+rVV10 without spin, then relaxed each glass's atoms and volume at 0 K. Springs kept the hot anions from pairing. So fast a quench leaves more disorder than a real glass has, and the composition may really crystallise or unmix.", "cells": 6, "density": {"method": "The volume that VASP's r²SCAN+rVV10 gave after the learned potential's quench.", "known_error": "It was 4% from the measured density (root mean square) in 45 oxide glasses and dense films.", "g_per_cm3": 6.45}, "thermal_conductivity": {"method": "Calculated by the harmonic theory of Allen and Feldman, in r²SCAN+rVV10 without spin, by our plane-wave PAW DFT code. That relaxed each cell's atoms again at its volume, to 0.003 eV/Å, and found its force constants by perturbation theory, at 500 eV and Γ. They were interpolated to 4×4×4 wavevectors, with the long-ranged forces of the Born charges. A mode's diffusivity sums its couplings to the others by the heat flux, and we gave that sum's delta function a Gaussian's standard deviation of 0.98 to 1 meV, which is four spacings of the lower half of the modes. The modes have Bose–Einstein statistics, and the structure is frozen at every temperature. Anharmonicity, the long free paths of sound waves, any electrons' heat and a film's interfaces are left out.", "known_error": "It usually reads low, and it failed its check on films. For about 55 bulk oxide glasses at room temperature, it gave a median 0.8 of the measured value, and 0.65 to 1.1 for eight in ten. About a quarter of those were measured as diffusivities, which we multiplied by our own heat capacities. For 19 oxide and nitride films the median was 0.8 too, but that range was 0.5 to 1.6, and it predicted the changes between one laboratory's films no better than assuming none. In–Zn and In–Ga–Zn oxides read 0.45 to 0.75, and no oxide of Hf or Zr could be checked. Other temperatures are nearly unchecked, and the cold values can be much lower still, as Si₃N₄'s was at 100 K.", "numerical_tests": "In tests on three to fourteen oxide cells each, other k-points, a higher cutoff or HSE06 moved the value at 300 K by under 2%. Twice the atoms moved Al₂O₃'s by 2%, and SiO₂'s by −1 ± 8%. VASP's force constants, with our own sum, agreed within 3% in two cells.", "cautions": ["Some of these results are doubtful; see the notes after them."], "at_300_k_w_per_m_k": 0.802, "its_standard_error_over_the_cells": 0.02, "by_cell_at_300_k_w_per_m_k": {"1": 0.761, "2": 0.858, "3": 0.812, "4": 0.812, "5": 0.75, "6": 0.818}, "thermal_diffusivity_at_300_k_mm2_per_s": 0.311, "by_temperature_w_per_m_k": {"100 K": 0.449, "150 K": 0.591, "200 K": 0.688, "250 K": 0.755, "300 K": 0.802, "400 K": 0.858, "500 K": 0.889, "600 K": 0.907}, "notes_on_the_results": {"cautions": ["In cell 5, the Bragg reflections are near or over our limit for a glass, so there may be some crystalline order."]}}, "minimum_thermal_conductivity": {"method": "Cahill and Pohl's formula, for comparison, with the speeds of sound from Voigt's averages of VASP's r²SCAN+rVV10 elastic constants. For those a learned potential proposed how the ions follow a strain.", "known_error": "For about 75 oxides and nitrides, the value at 300 K was a median 1.0 times the measured one, and 0.7 to 1.6 for eight in ten. Such cells' Young's moduli average about a fifth under the measured ones, so the speeds are probably a tenth low.", "longitudinal_and_transverse_speeds_km_per_s": [4.96, 2.59], "at_300_k_w_per_m_k": 0.93, "at_high_temperature_w_per_m_k": 1.0}, "thermodynamics": {"method": "Our harmonic sums over the same r²SCAN+rVV10 modes of our DFT code, at constant volume.", "known_error": "They weren't checked against measurements. They leave out anharmonicity, expansion, the glass transition and the configurational entropy.", "heat_capacity_j_per_g_k": {"100 K": 0.178, "150 K": 0.259, "200 K": 0.321, "250 K": 0.366, "300 K": 0.399, "400 K": 0.44, "500 K": 0.463, "600 K": 0.476}, "vibrational_entropy_at_300_k_j_per_k_and_mole_of_atoms": 21.5, "zero_point_energy_mev_per_atom": 63.1}, "vibrations": {"method": "Our sums over the same harmonic r²SCAN+rVV10 modes and Allen–Feldman diffusivities of our DFT code, with the cells pooled. A participation ratio is 1 where all atoms share a mode's energy equally.", "known_error": "They weren't checked against measurements. In four cells of various glasses, VASP's wavenumbers agreed within about 5 cm⁻¹ (root mean square). So small a cell describes the lowest band poorly, and overstates a localised mode's participation ratio.", "columns": ["per cent of the modes", "their mean diffusivity in mm²/s", "per cent of the conductivity at 300 K", "their mean participation ratio at Γ", "per cent of the infrared intensity at Γ, by the Born charges of every cell"], "by_wavenumber_per_cm": {"0 to 50": [1.7, 0.871, 6.1, 0.15, 0.2], "50 to 100": [9.1, 0.461, 17.0, 0.27, 1.3], "100 to 150": [11.8, 0.401, 19.0, 0.32, 2.0], "150 to 200": [9.8, 0.374, 14.3, 0.37, 4.3], "200 to 250": [9.0, 0.295, 10.0, 0.38, 6.0], "250 to 300": [8.0, 0.223, 6.4, 0.38, 8.5], "300 to 350": [6.3, 0.205, 4.4, 0.29, 10.6], "350 to 400": [5.6, 0.201, 3.6, 0.25, 11.7], "400 to 450": [6.4, 0.231, 4.3, 0.26, 16.2], "450 to 500": [6.4, 0.246, 4.2, 0.26, 11.4], "500 to 550": [6.0, 0.262, 3.9, 0.27, 9.3], "550 to 600": [5.9, 0.229, 3.1, 0.24, 7.3], "600 to 650": [5.5, 0.194, 2.2, 0.2, 5.3], "650 to 700": [4.8, 0.139, 1.2, 0.13, 3.6], "700 to 750": [2.4, 0.059, 0.2, 0.06, 1.5], "750 to 800": [0.9, 0.031, 0.0, 0.03, 0.8], "800 to 850": [0.1, 0.056, 0.0, 0.04, 0.1]}}, "dielectric_response": {"method": "Perturbation theory in r²SCAN+rVV10 by our DFT code, on a shifted 2×2×2 mesh, with the ions' part from the harmonic modes at Γ. One soft mode can dominate that part in a cell, so these are medians over every cell.", "known_error": "These weren't themselves checked against measurements. In 356 oxide cells both constants were a median 2% above those of a method in VASP, whose static constant erred by about 25% against measured oxides. That one was 1.6 to 1.8 times too high for five of nine films with much La or Zr, and only 0.4 to 0.6 of the four highest measured constants, those of Nb₂O₅, SrTa₂O₆, LaLuO₃ and a bismuth borate.", "electronic_dielectric_constant": 4.38, "static_dielectric_constant": 15.1, "mean_born_charges_e": {"In": 3.29, "O": -2.1, "Sn": 4.01, "Zn": 2.19}}, "run_times": ["r²SCAN+rVV10 relaxation, perturbation theory with a field and Allen–Feldman sums in our DFT code, 6 runs (98 to 103 atoms): 615 to 811 s each on 16 vCPUs (AMD EPYC)."]}